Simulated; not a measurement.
{"formula": "Co3Ge", "space_group": "P6_3/mmc", "property": "relaxed structure and formation energy", "method": {"name": "r²SCAN", "program": "dft", "known_error": "On magnetic metals in our tests, it missed measured formation enthalpies by 0.08 eV per atom and volumes by 2% on average. Its competing phases and elements may have used any of our builds. Put on one zero, their energies agreed within 0.13 meV per atom in nine of ten, but about one magnetic run in fifty ended in another state."}, "notes": ["A learned potential took the relaxation's first steps, and DFT finished it. No distortion of lower symmetry was looked for, except any that an order of spins or orbitals brings, so the crystal may be unstable against one.", "The hull is built from a list of measured and predicted phases of these elements, in the same method. Most of those were relaxed by a learned potential and then loosely by DFT, which in a few left the potential's cell as it was.", "In our tests the cohesive energies of 22 transition metals missed by 0.4 eV per atom on average, and a compound carries its elements' errors in proportion.", "The states at the Fermi level are averaged over about 0.1 eV.", "The formation energy is relative to ferromagnetic fcc Co (lower in r²SCAN than its usual form) and diamond Ge.", "r²SCAN puts the magnetic metals Cr, Fe and Co too low in energy beside many of their compounds, so one that has been made can seem unstable, most of all where that element is among its competing phases. In our tests, the formation energies of CoSb, Co₂P, Zr₂Co, HfCo₂, FeGe, FeSi and Cr₃Si lay about 0.1 to 0.2 eV per atom above measured ones, but those of Pt's alloys with Cr or Fe (CrPt₃, FePt, FePt₃ and Fe₃Pt) lay about as far below.", "r²SCAN can give a metal moments that are too large, or that the real one lacks, and can choose the wrong order."], "caution": "Some of these results are doubtful; see the notes after them.", "values": {"formation_energy_eV_per_atom": 0.065, "energy_above_hull_meV_per_atom": 117, "cohesive_energy_eV_per_atom": 4.45, "band_gap_eV": 0.0, "states_at_fermi_level_per_eV_per_atom": 0.86, "unenhanced_sommerfeld_coefficient_mJ_per_K2_per_mol_of_atoms": 2.04, "density_g_per_cm3": 9.18, "volume_Å3_per_atom": 11.28, "magnetic_order": "ferromagnetic", "kind_of_order_is_decided_in_this_method": false, "net_moment_μB_per_formula_unit": 4.36, "dimensions_of_bonding": 3, "is_polar": false, "nearest_neighbours_Å": {"Co–Co": 2.5, "Co–Ge": 2.51}, "neighbours": {"Co": "8 Co (2 at 2.50, 2 at 2.51 and 4 at 2.52 Å) and 4 Ge (2 at 2.51 and 2 at 2.53 Å) [anticuboctahedron]", "Ge": "12 Co (6 at 2.51 and 6 at 2.53 Å) [anticuboctahedron]"}, "shortest_distances_of_other_pairs_Å": {"Ge–Ge": 3.56}, "lowest_mixture_of_other_formulas": [{"formula": "CoGe", "space_group": "Pnma", "share_of_atoms": 0.5, "formation_energy_eV_per_atom": -0.104, "structure_is_by_analogy": true}, {"formula": "Co", "share_of_atoms": 0.5}], "energy_above_that_mixture_meV_per_atom": 117}, "structure": {"cell": {"a": 5.019, "c": 4.137}, "sites": [["Co", "6h", 0.8337, 0.6674, 0.25], ["Ge", "2c", "1/3", "2/3", 0.25]], "relaxed_in": "r²SCAN", "before_relaxation": {"source": "a calculated one from the Open Quantum Materials Database", "space_group": "P6_3/mmc", "cell": {"a": 5.072, "c": 4.069}, "sites": [["Co", "6h", 0.834, 0.668, 0.25], ["Ge", "2c", "1/3", "2/3", 0.25]]}}, "notes_on_the_results": {"notes": ["Another structure of this formula, one built by analogy with a form of Fe₃Ge, in space group Fm-3m, lies 83 meV per atom below the crystal. That structure has a formation energy of −0.018 eV per atom and 11.4 Å³ per atom, and is listed with 4 atoms in its primitive cell. On its own mesh of k-points, that structure's gap is zero in r²SCAN.", "The relaxed crystal is itself among the listed phases, one built by analogy with a form of Fe₃Ge.", "The magnetic order is undecided, since the lowest states are too close to rank with confidence."]}, "run_times": {"relaxation_and_ground_state": ["The learned potential PET-OMat, first guess at the structure, which DFT may not use (8 atoms): 8 s on 4 vCPUs (Intel Xeon).", "r²SCAN single point, 10 runs: from 4 s (8 atoms, 441 k-points, light settings) to 22 s (8 atoms, 1,200 k-points, spin-polarised) on 4 vCPUs (AMD EPYC), summing to 2.1 min.", "r²SCAN single point, 8 runs (16 atoms, spin-polarised): from 6 s (245 k-points, light settings) to 31 s (600 k-points) on 16 vCPUs (AMD EPYC), summing to 2.0 min.", "r²SCAN relaxation, 6 runs (spin-polarised): from 11 s (8 atoms, 576 k-points, 6 steps) to 44 s (16 atoms, 210 k-points, 9 steps) on 16 vCPUs, summing to 2.7 min.", "r²SCAN single point with band energies (8 atoms, 1,200 k-points, bands at 209 k-points, spin-polarised): 18 s on 16 vCPUs (AMD EPYC).", "Together these used 89 vCPU-minutes."]}}